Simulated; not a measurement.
{"formula": "NdPS", "space_group": "Pnma", "property": "surface energy and band edges", "of": {"face": "(0 0 1)", "termination": "S, with S at 0.12 Å and Nd at 0.71 Å beneath it as cut"}, "method": {"name": "r²SCAN on a slab, with HSE06 for the band edges that are marked so", "program": "our DFT code", "known_error": "In our tests on ten faces, ionisation energies were on average 0.4 eV off in HSE06 and 0.8 in r²SCAN, and up to 1.1 and 1.7 too low (MgO), and seven faces' affinities 0.3 and 0.4 eV off on average, and up to 0.9 and 1.2; the surface energy is untested."}, "notes": ["The cut breaks 13.0 Nd–S (2.91 to 2.98 Å) bonds per nm², for the two new faces together.", "The band edges leave out the 4f levels of Nd, which may really lie in the gap and set the ionisation energy or the affinity.", "The slab is bare and stoichiometric. A learned potential (PET-OMat) chose its cut and starting positions, from which r²SCAN relaxed it, with its middle held. A reconstruction may have been missed.", "The remaining notes are on the crystal's structure and ground state.", "Nd is calculated as trivalent, with its 4f electrons held in the core, so their moment and levels are left out. Its PAW file is pslibrary's, regenerated with an added f projector that was set by agreement with VASP."], "caution": "The crystal's structure or ground state is in some doubt; see the notes after the results.", "structure": {"cell": {"a": 5.586, "b": 5.517, "c": 17.196}, "sites": [["Nd", "4c", 0.0164, 0.25, 0.148], ["Nd", "4c", 0.483, 0.25, 0.8626], ["P", "8d", 0.1949, 0.5451, 0.9972], ["S", "4c", 0.0124, 0.25, 0.3175], ["S", "4c", 0.4844, 0.25, 0.6894]], "relaxed_in": "r²SCAN", "starting_structure": "a calculated one from the Materials Project", "slab": {"atoms": 48, "thickness_A": 34.4, "surface_cell": {"a": 5.52, "b": 5.59, "gamma": 90.0}}}, "values": {"surface_energy_J_per_m2": 0.53, "ionisation_energy_eV": 5.48, "electron_affinity_eV": 4.99, "ionisation_energy_hse06_eV": 5.7, "electron_affinity_hse06_eV": 4.94, "gap_at_face_eV": 0.49, "tensile_surface_stress_averaged_over_directions_N_per_m": 2.6, "outer_atoms_move_out_from_slab_middle_A": {"S": 0.04}}, "ground_state": {"method": "r²SCAN", "program": "our DFT code", "energy_above_hull_meV_per_atom": 0, "magnetic_order_without_4f_moments": "none"}, "notes_on_the_results": {"notes": ["The remaining notes are on the crystal's structure and ground state.", "Learned potentials relaxed some other structures of this formula and put them higher, and DFT didn't calculate them, so one may still be lower.", "In r²SCAN, a gap as narrow as this crystal's is often half the real one, or less."]}, "run_times": {"this_property": ["The learned potential PET-OMat, first guess at the structure, which DFT may not use (24 atoms): 10 s on 4 vCPUs (Intel Xeon).", "The learned potential PET-OMat, screening and relaxations of candidate slabs, 3 runs (at most 128 atoms): from 63 s (1 face) to 3.6 min (12 faces) on 16 vCPUs, summing to 5.8 min.", "Our DFT code, r²SCAN relaxation in a fixed cell, 7 runs (cell with vacuum): from 14 s (48 atoms, 16 k-points, 2 steps) to 3.1 min (72 atoms, 21 k-points, 5 steps) on 16 vCPUs, summing to 7.0 min.", "Our DFT code, r²SCAN single point, 3 runs (cell with vacuum): from 20 s (24 atoms, 9 k-points) to 53 s (48 atoms, 3 k-points) on 4 vCPUs (Intel Xeon), summing to 2.0 min.", "Our DFT code, r²SCAN single point, 10 runs: from 7 s (24 atoms, 84 k-points) to 4.5 min (72 atoms, 40 k-points, cell with vacuum) on 16 vCPUs, summing to 8.3 min.", "Our DFT code, r²SCAN single point with band energies, 3 runs (cell with vacuum): from 52 s (72 atoms, 12 k-points, bands at 13 k-points) to 4.5 min (72 atoms, 40 k-points, bands at 18 k-points) on 16 vCPUs, summing to 6.5 min.", "Our DFT code, r²SCAN single point with band energies (24 atoms, 36 k-points, bands at 1 k-point): 18 s on 4 vCPUs (Intel Xeon).", "Our DFT code, HSE06 single point with band energies (24 atoms, 36 k-points, bands at 5 k-points): 6.8 min on 32 vCPUs (Intel Xeon).", "Our DFT code, HSE06 single point, 2 runs (cell with vacuum): 3.4 min (24 atoms, 9 k-points) and 27 min (48 atoms, 3 k-points) on 16 vCPUs (Intel Xeon).", "Our DFT code, HSE06 single point, unfinished (48 atoms, 8 k-points, cell with vacuum): 5.0 h on 16 vCPUs (Intel Xeon).", "Together these used 99 vCPU-hours.", "These runs were for 3 cuts of its faces together."]}}